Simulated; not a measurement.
{"formula": "Cs3PaSe8", "space_group": "I-42m", "property": "band gap", "method": {"name": "HSE06, without phonons or spin–orbit coupling, but for the values that name the coupling", "program": "dft", "known_error": "In our three tests on gaps that end in an empty f level, HSE06 without spin–orbit coupling lay 0 to 1.1 eV above the measured optical gap."}, "notes": ["The change that spin–orbit coupling makes to the gap is from HSE06 made self-consistent with it.", "Coordinates of k are in the reciprocal axes of the conventional cell.", "The remaining notes are on the crystal's structure and ground state.", "Few compounds of Pa have been made, so a missing competing phase is likelier than usual."], "values": {"band_gap_eV": 2.31, "gap_type": "indirect, but nearly direct", "valence_top_at": "zone-boundary point k = (0.5, 0.5, 0)", "conduction_bottom_at": "Γ", "least_direct_gap_eV": 2.33, "least_direct_gap_at": "zone-boundary point k = (0.5, 0.5, 0)", "band_gap_with_spin_orbit_eV": 2.14, "gap_type_with_spin_orbit": "indirect", "least_direct_gap_with_spin_orbit_eV": 2.18}, "structure": {"cell": {"a": 9.179, "c": 10.12}, "sites": [["Cs", "2a", 0, 0, 0], ["Cs", "4d", 0, 0.5, 0.25], ["Pa", "2b", 0, 0, 0.5], ["Se", "8i", 0.1391, 0.1391, 0.2864], ["Se", "8i", 0.2211, 0.2211, 0.4958]], "relaxed_in": "r²SCAN+rVV10", "starting_structure": "a calculated one from the Alexandria database"}, "ground_state": {"method": "r²SCAN+rVV10", "program": "dft", "energy_above_hull_meV_per_atom": 0, "band_gap_eV": 1.51, "band_gap_with_spin_orbit_eV": 1.33, "magnetic_order": "none"}, "run_times": {"this_property": ["HSE06 single point with band energies, 2 runs (12 atoms): 50 s (2×2×2 k-mesh, bands at 1 k-point) and 2.1 min (3×3×3 k-mesh, bands at 4 k-points) on 16 vCPUs (Intel Xeon).", "HSE06+SOC single point with band energies (12 atoms, 2×2×2 k-mesh, bands at 1 k-point): 4.9 min on 32 vCPUs (Intel Xeon).", "Together these used 3.4 vCPU-hours."]}}